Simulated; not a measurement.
{"formula": "Mn2TaO5", "space_group": "Cmcm", "property": "orbital make-up of the electronic states", "method": {"name": "r²SCAN+U (U = 1.7 eV on Mn), with Löwdin's projections of the states", "program": "our DFT code", "known_error": "In our tests on eleven compounds of Cr to Ni, VASP's U, which acts on other orbitals than our DFT code's, gave the d states 1 to 9 points more of the valence edge, in one made the lowest empty state another band's, and moved the d states' centre up by up to 0.4 eV and the anion's p down by up to 0.6 in the five where those were compared, while another choice of orbitals often changes a share by 10 to 60% of itself."}, "notes": ["Our DFT code projects the states on free atoms' orbitals, made orthogonal by Löwdin's method, and our own script averages over energy, so counts and shares are approximate.", "A shell's centre is the mean energy of the middle 80% of its filled states, over all its element's atoms, and its marks are the means around their 10% and 90% points. Its count includes its share of the bonds, so a formally empty shell has one too.", "What a shell has below the lowest energy that is counted, as in the 2s bands of N, O and F, is left out, so its count can be short.", "Energies are from the Fermi level, and states are counted down to −12 eV. A shell may have gaps between its marks, so its centre is a mean and needn't be a level. Weight in a distant band can pull a mark far out, and the centre too.", "The U lowers the filled states of the shell that it acts on and raises the empty ones, so these figures depend on its size.", "Densities of states are of both spins, and are converged to about 5%, except beside narrow peaks and in dips. Those at the Fermi level are averaged over about 0.1 eV, so beside a steep edge they take in its tail.", "The rest of the states lies in shells that aren't named, such as most elements' outer s, or in no orbital, as between the atoms. Most metals' empty p shells aren't projected on, so their neighbours' counts and shares take in part of that weight.", "These states are calculated without spin–orbit coupling, which would split Ta 5d.", "The remaining notes are on the crystal's structure and ground state.", "r²SCAN+U can choose the wrong magnetic order, or give one to a crystal that really has none."], "caution": "The crystal's structure or ground state is in some doubt; see the notes after the results.", "structure": {"cell": {"a": 3.813, "b": 10.196, "c": 10.484}, "sites": [["Mn", "8f", 0, 0.1443, 0.0547], ["Ta", "4c", 0, 0.8346, 0.25], ["O", "4c", 0, 0.2838, 0.25], ["O", "8f", 0, 0.0349, 0.623], ["O", "8f", 0, 0.292, 0.5842]], "relaxed_in": "r²SCAN+U (U = 1.7 eV on Mn)", "starting_structure": "a calculated one from the Alexandria database"}, "values": {"filled_shells": {"Mn 3d": {"electrons_per_atom": 5.0, "centre_eV": -3.57, "lower_mark_eV": -6.1, "upper_mark_eV": -1.1}, "Ta 5d": {"electrons_per_atom": 2.3, "centre_eV": -5.72, "lower_mark_eV": -7.0, "upper_mark_eV": -3.0}, "O 2p": {"electrons_per_atom": 5.0, "centre_eV": -4.42, "lower_mark_eV": -6.6, "upper_mark_eV": -2.2}}, "states_at_the_fermi_level_per_eV_per_atom": 0.31, "mean_states_per_eV_per_atom_in_ranges_from_the_fermi_level": {"−1.5 to 0 eV": 0.26, "−0.3 to 0 eV": 0.27, "0 to 0.3 eV": 0.23, "0 to 1.5 eV": 0.085}, "shares_at_the_fermi_level_percent": {"Mn 3d": 50, "O 2p": 42, "Ta 5d": 4, "the rest": 4}, "states_at_the_fermi_level_per_eV_per_atom_of_its_element": {"Mn 3d": 0.62, "Ta 5d": 0.096, "O 2p": 0.21}}, "ground_state": {"method": "r²SCAN+U", "program": "our DFT code", "energy_above_hull_meV_per_atom": 88, "magnetic_order": "ferromagnetic", "kind_of_order_is_decided_in_this_method": false}, "notes_on_the_results": {"notes": ["Within 1.5 eV of the Fermi level the density of states, per eV and atom and averaged over about 0.1 eV, is highest (0.50) at −1.25 eV. It stays above half of that from −1.53 to −0.93 eV, which reaches beyond those 1.5 eV. Within 1.5 eV of the Fermi level it is lowest (0.000) at the upper end of that range.", "The remaining notes are on the crystal's structure and ground state.", "The electrons with a U may settle in several states, and this is the lowest that a search found in this cell.", "The crystal comes out as a metal with its U, which suits insulators: a U favours moments, and an order of charges or orbitals that would open a gap can be missed."]}, "run_times": {"this_property": ["Our DFT code, r²SCAN+U single point with density of states (16 atoms, 400 k-points, 2,268-point k-mesh for the density of states, spin-polarised): 1.8 min on 16 vCPUs (AMD EPYC)."]}}